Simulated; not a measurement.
{"formula": "WMo3Se4S4", "space_group": "P3m1", "property": "band gap", "method": {"name": "HSE06, without phonons or spin–orbit coupling, but for the values that name the coupling", "program": "dft", "known_error": "In our tests on 27 semiconductors to which it gave under 1 eV, HSE06 missed the measured gap by 0.2 eV on average."}, "notes": ["The change that spin–orbit coupling makes to the gap is from HSE06 made self-consistent with it.", "In our tests on 16 gaps under 4 eV, HSE06 with the coupling was 0.2 eV narrower than measured on average, and it can be 1 eV narrower in an ionic crystal."], "caution": "The crystal's structure or ground state is in some doubt; see the notes after the results.", "values": {"band_gap_eV": 0.9, "gap_type": "direct", "valence_top_at": "K", "conduction_bottom_at": "K", "least_direct_gap_eV": 0.9, "band_gap_with_spin_orbit_eV": 0.61, "least_direct_gap_with_spin_orbit_eV": 0.61}, "structure": {"cell": {"a": 3.236, "c": 25.564}, "sites": [["W", "1a", 0, 0, 0], ["Mo", "1a", 0, 0, 0.4912], ["Mo", "1b", "1/3", "2/3", 0.25], ["Mo", "1b", "1/3", "2/3", 0.7409], ["Se", "1a", 0, 0, 0.6751], ["Se", "1a", 0, 0, 0.8067], ["Se", "1b", "1/3", "2/3", 0.0661], ["Se", "1b", "1/3", "2/3", 0.9339], ["S", "1a", 0, 0, 0.1899], ["S", "1a", 0, 0, 0.31], ["S", "1b", "1/3", "2/3", 0.4311], ["S", "1b", "1/3", "2/3", 0.5513]], "relaxed_in": "r²SCAN+rVV10", "starting_structure": "a calculated one from the Alexandria database"}, "ground_state": {"method": "r²SCAN+rVV10", "program": "dft", "energy_above_hull_meV_per_atom": 29, "band_gap_eV": 0.61, "band_gap_with_spin_orbit_eV": 0.44, "magnetic_order": "none"}, "notes_on_the_results": {"notes": ["The remaining notes are on the crystal's structure and ground state.", "The crystal's relaxation moved far from the starting structure.", "Another structure of this formula, one from the Materials Project in space group P3m1 too but with its atoms arranged differently, lies 15 meV per atom below the crystal."]}, "run_times": {"this_property": ["HSE06 single point with band energies, 2 runs (12 atoms): 22 s (25 k-points, bands at 2 k-points) and 69 s (144 k-points, bands at 3 k-points) on 16 vCPUs (AMD EPYC).", "HSE06 single point (12 atoms, 144 k-points): 62 s on 16 vCPUs (Intel Xeon).", "HSE06+SOC single point with band energies (12 atoms, 25 k-points, bands at 2 k-points): 2.7 min on 16 vCPUs (AMD EPYC).", "Together these used 84 vCPU-minutes."]}}